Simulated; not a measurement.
{"formula": "Ta4Nb3", "space_group": "R-3m", "property": "electric field gradients and quadrupole couplings", "method": {"name": "r²SCAN", "program": "dft", "known_error": "In our tests on 74 crystals, 83 quadrupole couplings of various elements lay typically 10% from the measured ones, and within 25% four times in five, though small ones can be far off."}, "notes": ["The gradients are for atoms at rest. Vzz is the tensor's principal value of largest size. A coupling is the size of eQVzz/h, for the isotope's tabulated quadrupole moment Q (Stone, IAEA, INDC(NDS)-0833, 2021). A site's number counts its element's sites in the structure's order.", "Spin–orbit coupling is left out, which can move the gradients at and beside Ta. In our tests it moved some heavy elements' by next to nothing, and Bi's in Bi₂Se₃ by over half."], "caution": "Some of these results are doubtful; see the notes after them.", "values": {"sites": {"Ta1": {"Vzz_1e21_V_per_m2": null}, "Ta2": {"Vzz_1e21_V_per_m2": -1.99, "asymmetry": 0.0, "isotope": "181Ta", "quadrupole_coupling_size_MHz": 152, "highest_NQR_line_MHz": 32.7}, "Nb1": {"Vzz_1e21_V_per_m2": 1.47, "asymmetry": 0.0, "Vzz_axis": "along c (towards a neighbouring Nb)", "isotope": "93Nb", "quadrupole_coupling_size_MHz": 11.3, "highest_NQR_line_MHz": 1.89}, "Nb2": {"Vzz_1e21_V_per_m2": -0.6, "asymmetry": 0.0, "Vzz_axis": "along c (along its bonds to Nb and Ta)", "isotope": "93Nb", "quadrupole_coupling_size_MHz": 4.63, "highest_NQR_line_MHz": 0.771}}}, "structure": {"cell": {"a": 4.67, "c": 20.072}, "sites": [["Ta", "6c", 0, 0, 0.2872], ["Ta", "6c", 0, 0, 0.4288], ["Nb", "3a", 0, 0, 0], ["Nb", "6c", 0, 0, 0.1432]], "relaxed_in": "r²SCAN", "starting_structure": "a calculated one from the Alexandria database"}, "ground_state": {"method": "r²SCAN", "program": "dft", "energy_above_hull_meV_per_atom": 11, "magnetic_order": "none"}, "notes_on_the_results": {"notes": ["In 10²¹ V/m², Vzz comes out as +0.34 (asymmetry 0.00) at Ta1. That isn't given as a value, since it changes much with the k-points.", "At Nb2, a coarser mesh of k-points changes the gradient by 9%.", "By Löwdin's projections, Nb1's d orbitals hold 4.40 electrons, and dxy + dx²−y² − (dxz + dyz)/2 − dz² is +0.03, with z along the axis of Vzz; Nb2's d orbitals hold 4.39 electrons, and dxy + dx²−y² − (dxz + dyz)/2 − dz² is +0.02, with z along the axis of Vzz. These counts move charge from anions to cations, so they compare only between sites with like neighbours, and to about 0.03 electron. A positive imbalance makes Vzz more positive, but uneven p orbitals, which aren't counted, often outweigh it.", "At Ta2, a coarser mesh of k-points may change the gradient by up to a quarter, or by 0.04 × 10²¹ V/m² where it is small."]}, "run_times": {"this_property": ["r²SCAN single point with electric field gradients (7 atoms, 3,136 k-points): 10 s on 16 vCPUs (AMD EPYC).", "r²SCAN single point with electric field gradients (7 atoms, 1,568 k-points): 21 s on 4 vCPUs (AMD EPYC).", "r²SCAN single point (7 atoms, 864 k-points): 19 s on 4 vCPUs (AMD EPYC).", "Together these used 5.3 vCPU-minutes."]}}